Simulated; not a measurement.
{"formula": "Pd5Zn2P", "space_group": "Pbam", "property": "electric field gradients and quadrupole couplings", "method": {"name": "r²SCAN", "program": "dft", "known_error": "In our tests on 74 crystals, 83 quadrupole couplings of various elements lay typically 10% from the measured ones, and within 25% four times in five, though small ones can be far off."}, "notes": ["The gradients are for atoms at rest. Vzz is the tensor's principal value of largest size. A coupling is the size of eQVzz/h, for the isotope's tabulated quadrupole moment Q (Stone, IAEA, INDC(NDS)-0833, 2021). A site's number counts its element's sites in the structure's order."], "caution": "Some of these results are doubtful; see the notes after them.", "structure": {"cell": {"a": 5.626, "b": 10.239, "c": 3.959}, "sites": [["Pd", "2a", 0, 0, 0], ["Pd", "4g", 0.1107, 0.2792, 0], ["Pd", "4h", 0.1777, 0.5932, 0.5], ["Zn", "4h", 0.1186, 0.846, 0.5], ["P", "2c", 0, 0.5, 0]], "relaxed_in": "r²SCAN", "starting_structure": "a calculated one from the Alexandria database"}, "values": {"sites": {"Pd1": {"Vzz_1e21_V_per_m2": null}, "Pd2": {"Vzz_1e21_V_per_m2": null}, "Pd3": {"Vzz_1e21_V_per_m2": null}, "Zn": {"Vzz_1e21_V_per_m2": 3.39, "asymmetry": 0.26, "Vzz_axis": "at 54° to its shortest bond (to Pd)", "isotope": "67Zn", "quadrupole_coupling_size_MHz": 9.99, "highest_NQR_line_MHz": 2.96}, "P": {"Vzz_1e21_V_per_m2": 4.26, "asymmetry": 0.42}}}, "ground_state": {"method": "r²SCAN", "program": "dft", "energy_above_hull_meV_per_atom": 25, "magnetic_order": "none"}, "notes_on_the_results": {"notes": ["In 10²¹ V/m², Vzz comes out as −4.4 (asymmetry 0.56) at Pd1, −4.41 (asymmetry 0.31) at Pd2 and −2.47 (asymmetry 0.08) at Pd3. That isn't given as a value, since it's what is left of large parts that cancel, on which our codes have disagreed.", "At P, a coarser mesh of k-points may change the gradient by up to a quarter, or by 0.04 × 10²¹ V/m² where it is small."]}, "run_times": {"this_property": ["r²SCAN single point with electric field gradients, 2 runs (16 atoms): 34 s (392 k-points) and 41 s (880 k-points) on 16 vCPUs (Intel Xeon)."]}}